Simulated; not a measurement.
{"material": "amorphous Nb₀.₈Pr₀.₂O₂.₃ on GaN", "family": "amorphous insulators on GaN and silicon carbide", "design": {"channel": "GaN", "host": "Nb", "guest": "Pr", "share": 0.2, "nitrogen": 0}, "what": "one periodic stack of amorphous Nb₀.₈Pr₀.₂O₂.₃ and GaN(0001), with two interfaces", "formula": "Ga120Nb24Pr6H18N120O78", "method": "Quenched from the melt with the learned potential PET-MAD, and partly relaxed in r²SCAN (our DFT code) with the channel's inner planes held. The barriers use this stack's line-up, HSE06 edges for the channel, and dielectric-dependent PBE0 edges for the vibrating glass. The channel is two mirrored halves, whose backs are capped with hydrogen and face each other across a gap.", "check_against_measurements": {"summary": "Barriers for holes were compared with 18 photoemission values from three groups, mostly of simple oxides on GaN. A change of insulator within one group's values was 0.63 eV off, against 1.03 eV for predicting no change, but among the metal oxides alone it was hardly better than predicting no change. Barriers for electrons failed the same check (1.6 eV off, no better than no change), and oxynitrides, the interface's own dipole and the other properties are unchecked.", "properties": {"barrier for holes": {"bar": "missed, with an error in a change of 0.63 eV, where 0.5 was allowed and predicting no change gives 1.03", "least_change_taken_as_resolved": "0.65 eV"}}, "failed": {"barrier for electrons": "an error in a change of 1.63 eV, against a bar of 0.50 and 1.60 for predicting no change"}}, "known_limit": "Against 12 measured cases on GaN and SiC, ten of this method's conduction edges were within about 0.8 eV, as often high as low. MgO's was about 3 eV too low, and that of an oxide of Al and Ti 1.5 eV too high. So a change in the barrier for electrons between insulators was no better than predicting none. Where our DFT code holds a lanthanide's 4f shell in the core, it uses pslibrary's PAW files with an added f projector. That projector was set by agreement with VASP, so a repeat in VASP isn't wholly independent.", "caveats": ["The learned potential treated Pr as La. DFT has Pr with its 4f shell in the core, so the edges leave out any 4f levels.", "By our own rule, a cell is partly crystallised if its cations' strongest Bragg peak is over half a perfect crystal's. Glassy ones have 0.15 to 0.4 of it, and some lie between.", "The hybrid's gaps of these glasses can miss those of real films by about 2 eV either way. Silica's is 9.9 eV against a measured 8.9 (Afanas'ev and Stesmans, 2000), and MgO's barriers on GaN are 2.3 eV for holes and 0.1 for electrons, against a measured 1.2 and 2.8 (Supardan and colleagues, 2019)."], "quench_ps": 13.8, "partly_crystallised": false, "strongest_bragg_peak_of_the_cations": 0.267, "barriers_ev": {"electrons": 0.764, "holes": 1.444}, "r2scan_gap_at_one_k_point_ev": 2.245, "largest_force_left_ev_angstrom": 0.324, "structure_from_learned_potential": {"lattice_angstrom": [[9.567, 5.524, 0.0], [-9.567, 5.524, 0.0], [0.0, 0.0, 46.836]], "sites_fractional": [["Ga", 0.9969, 0.5011, 0.6011], ["Ga", 0.1653, 0.8322, 0.5998], ["Ga", 0.0002, 0.0001, 0.5983], ["Ga", 0.1634, 0.3299, 0.6], ["Ga", 0.3318, 0.665, 0.6015], ["Ga", 0.3302, 0.1664, 0.5982], ["Ga", 0.498, 0.503, 0.5997], ["Ga", 0.6653, 0.837, 0.5985], ["Ga", 0.4977, 0.0031, 0.5983], ["Ga", 0.6672, 0.3353, 0.5914], ["Ga", 0.8303, 0.6685, 0.5981], ["Ga", 0.8354, 0.1672, 0.5982], ["N", 0.1654, 0.6636, 0.5868], ["N", 0.3327, 0.0017, 0.5851], ["N", 0.1662, 0.1673, 0.5845], ["N", 0.3292, 0.4978, 0.5861], ["N", 0.4957, 0.834, 0.586], ["N", 0.4996, 0.3359, 0.5855], ["N", 0.6629, 0.6692, 0.5856], ["N", 0.8324, 0.9999, 0.5846], ["N", 0.6684, 0.1683, 0.5847], ["N", 0.8336, 0.5024, 0.5843], ["N", 0.9982, 0.8323, 0.5852], ["N", 0.999, 0.3364, 0.5861], ["Ga", 0.167, 0.6661, 0.5446], ["Ga", 0.3329, 0.9998, 0.5436], ["Ga", 0.1662, 0.167, 0.5434], ["Ga", 0.3321, 0.4998, 0.5443], ["Ga", 0.4987, 0.8325, 0.544], ["Ga", 0.4981, 0.3338, 0.5429], ["Ga", 0.6661, 0.6671, 0.5437], ["Ga", 0.8334, 0.9996, 0.5433], ["Ga", 0.6671, 0.1652, 0.5425], ["Ga", 0.8358, 0.5021, 0.5426], ["Ga", 0.0004, 0.8337, 0.5437], ["Ga", 0.0005, 0.3344, 0.5441], ["N", 0.0, 0.5, 0.5299], ["N", 0.1667, 0.8333, 0.5299], ["N", 0.0, 0.0, 0.5299], ["N", 0.1667, 0.3333, 0.5299], ["N", 0.3333, 0.6667, 0.5299], ["N", 0.3333, 0.1667, 0.5299], ["N", 0.5, 0.5, 0.5299], ["N", 0.6667, 0.8333, 0.5299], ["N", 0.5, 0.0, 0.5299], ["N", 0.6667, 0.3333, 0.5299], ["N", 0.8333, 0.6667, 0.5299], ["N", 0.8333, 0.1667, 0.5299], ["Ga", 0.0, 0.5, 0.4882], ["Ga", 0.1667, 0.8333, 0.4882], ["Ga", 0.0, 0.0, 0.4882], ["Ga", 0.1667, 0.3333, 0.4882], ["Ga", 0.3333, 0.6667, 0.4882], ["Ga", 0.3333, 0.1667, 0.4882], ["Ga", 0.5, 0.5, 0.4882], ["Ga", 0.6667, 0.8333, 0.4882], ["Ga", 0.5, 0.0, 0.4882], ["Ga", 0.6667, 0.3333, 0.4882], ["Ga", 0.8333, 0.6667, 0.4882], ["Ga", 0.8333, 0.1667, 0.4882], ["N", 0.1667, 0.6667, 0.4745], ["N", 0.3333, 1.0, 0.4745], ["N", 0.1667, 0.1667, 0.4745], ["N", 0.3333, 0.5, 0.4745], ["N", 0.5, 0.8333, 0.4745], ["N", 0.5, 0.3333, 0.4745], ["N", 0.6667, 0.6667, 0.4745], ["N", 0.8333, 1.0, 0.4745], ["N", 0.6667, 0.1667, 0.4745], ["N", 0.8333, 0.5, 0.4745], ["N", 0.0, 0.8333, 0.4745], ["N", 1.0, 0.3333, 0.4745], ["Ga", 0.1667, 0.6667, 0.4327], ["Ga", 0.3333, 1.0, 0.4327], ["Ga", 0.1667, 0.1667, 0.4327], ["Ga", 0.3333, 0.5, 0.4327], ["Ga", 0.5, 0.8333, 0.4327], ["Ga", 0.5, 0.3333, 0.4327], ["Ga", 0.6667, 0.6667, 0.4327], ["Ga", 0.8333, 1.0, 0.4327], ["Ga", 0.6667, 0.1667, 0.4327], ["Ga", 0.8333, 0.5, 0.4327], ["Ga", 0.0, 0.8333, 0.4327], ["Ga", 1.0, 0.3333, 0.4327], ["N", 0.0, 0.5, 0.419], ["N", 0.1667, 0.8333, 0.419], ["N", 0.0, 0.0, 0.419], ["N", 0.1667, 0.3333, 0.419], ["N", 0.3333, 0.6667, 0.419], ["N", 0.3333, 0.1667, 0.419], ["N", 0.5, 0.5, 0.419], ["N", 0.6667, 0.8333, 0.419], ["N", 0.5, 0.0, 0.419], ["N", 0.6667, 0.3333, 0.419], ["N", 0.8333, 0.6667, 0.419], ["N", 0.8333, 0.1667, 0.419], ["Ga", 0.0, 0.5, 0.3773], ["Ga", 0.1667, 0.8333, 0.3773], ["Ga", 0.0, 0.0, 0.3773], ["Ga", 0.1667, 0.3333, 0.3773], ["Ga", 0.3333, 0.6667, 0.3773], ["Ga", 0.3333, 0.1667, 0.3773], ["Ga", 0.5, 0.5, 0.3773], ["Ga", 0.6667, 0.8333, 0.3773], ["Ga", 0.5, 0.0, 0.3773], ["Ga", 0.6667, 0.3333, 0.3773], ["Ga", 0.8333, 0.6667, 0.3773], ["Ga", 0.8333, 0.1667, 0.3773], ["N", 0.1667, 0.6667, 0.3636], ["N", 0.3333, 1.0, 0.3636], ["N", 0.1667, 0.1667, 0.3636], ["N", 0.3333, 0.5, 0.3636], ["N", 0.5, 0.8333, 0.3636], ["N", 0.5, 0.3333, 0.3636], ["N", 0.6667, 0.6667, 0.3636], ["N", 0.8333, 1.0, 0.3636], ["N", 0.6667, 0.1667, 0.3636], ["N", 0.8333, 0.5, 0.3636], ["N", 0.0, 0.8333, 0.3636], ["N", 1.0, 0.3333, 0.3636], ["H", 0.3333, 1.0, 0.3418], ["H", 0.1667, 0.1667, 0.3418], ["H", 0.3333, 0.5, 0.3418], ["H", 0.5, 0.8333, 0.3418], ["H", 0.6667, 0.6667, 0.3418], ["H", 0.6667, 0.1667, 0.3418], ["H", 0.8333, 0.5, 0.3418], ["H", 0.0, 0.8333, 0.3418], ["H", 1.0, 0.3333, 0.3418], ["Ga", 0.0026, 0.5011, 0.0006], ["Ga", 0.1695, 0.837, 0.0004], ["Ga", 0.0052, 0.0066, 0.0003], ["Ga", 0.1707, 0.3366, 0.0007], ["Ga", 0.3361, 0.6683, 0.0002], ["Ga", 0.3356, 0.168, 0.0008], ["Ga", 0.5023, 0.5022, 0.0004], ["Ga", 0.6713, 0.84, 0.9999], ["Ga", 0.502, 0.0018, 0.0003], ["Ga", 0.6711, 0.335, 0.0003], ["Ga", 0.8359, 0.6677, 0.0007], ["Ga", 0.8394, 0.1699, 0.9988], ["N", 0.1687, 0.6691, 0.0132], ["N", 0.3362, 0.0025, 0.0146], ["N", 0.1717, 0.1711, 0.0145], ["N", 0.3363, 0.5026, 0.0147], ["N", 0.502, 0.8355, 0.0134], ["N", 0.5038, 0.335, 0.0132], ["N", 0.6696, 0.6708, 0.013], ["N", 0.8381, 0.0046, 0.0143], ["N", 0.6709, 0.1675, 0.0129], ["N", 0.8366, 0.5015, 0.0146], ["N", 0.002, 0.8367, 0.0132], ["N", 0.0035, 0.3358, 0.014], ["Ga", 0.167, 0.6669, 0.0552], ["Ga", 0.3339, 0.0004, 0.0557], ["Ga", 0.1673, 0.1673, 0.0557], ["Ga", 0.3335, 0.5002, 0.0557], ["Ga", 0.5003, 0.8336, 0.0552], ["Ga", 0.5005, 0.3335, 0.0552], ["Ga", 0.6671, 0.6675, 0.0551], ["Ga", 0.8342, 0.001, 0.0554], ["Ga", 0.6677, 0.1667, 0.0549], ["Ga", 0.8339, 0.5, 0.0557], ["Ga", 0.0004, 0.8341, 0.0552], ["Ga", 0.0002, 0.3332, 0.0554], ["N", 0.0, 0.5, 0.0691], ["N", 0.1667, 0.8333, 0.0691], ["N", 0.0, 0.0, 0.0691], ["N", 0.1667, 0.3333, 0.0691], ["N", 0.3333, 0.6667, 0.0691], ["N", 0.3333, 0.1667, 0.0691], ["N", 0.5, 0.5, 0.0691], ["N", 0.6667, 0.8333, 0.0691], ["N", 0.5, 0.0, 0.0691], ["N", 0.6667, 0.3333, 0.0691], ["N", 0.8333, 0.6667, 0.0691], ["N", 0.8333, 0.1667, 0.0691], ["Ga", 0.0, 0.5, 0.1109], ["Ga", 0.1667, 0.8333, 0.1109], ["Ga", 0.0, 0.0, 0.1109], ["Ga", 0.1667, 0.3333, 0.1109], ["Ga", 0.3333, 0.6667, 0.1109], ["Ga", 0.3333, 0.1667, 0.1109], ["Ga", 0.5, 0.5, 0.1109], ["Ga", 0.6667, 0.8333, 0.1109], ["Ga", 0.5, 0.0, 0.1109], ["Ga", 0.6667, 0.3333, 0.1109], ["Ga", 0.8333, 0.6667, 0.1109], ["Ga", 0.8333, 0.1667, 0.1109], ["N", 0.1667, 0.6667, 0.1246], ["N", 0.3333, 1.0, 0.1246], ["N", 0.1667, 0.1667, 0.1246], ["N", 0.3333, 0.5, 0.1246], ["N", 0.5, 0.8333, 0.1246], ["N", 0.5, 0.3333, 0.1246], ["N", 0.6667, 0.6667, 0.1246], ["N", 0.8333, 1.0, 0.1246], ["N", 0.6667, 0.1667, 0.1246], ["N", 0.8333, 0.5, 0.1246], ["N", 0.0, 0.8333, 0.1246], ["N", 1.0, 0.3333, 0.1246], ["Ga", 0.1667, 0.6667, 0.1664], ["Ga", 0.3333, 1.0, 0.1664], ["Ga", 0.1667, 0.1667, 0.1664], ["Ga", 0.3333, 0.5, 0.1664], ["Ga", 0.5, 0.8333, 0.1664], ["Ga", 0.5, 0.3333, 0.1664], ["Ga", 0.6667, 0.6667, 0.1664], ["Ga", 0.8333, 1.0, 0.1664], ["Ga", 0.6667, 0.1667, 0.1664], ["Ga", 0.8333, 0.5, 0.1664], ["Ga", 0.0, 0.8333, 0.1664], ["Ga", 1.0, 0.3333, 0.1664], ["N", 0.0, 0.5, 0.18], ["N", 0.1667, 0.8333, 0.18], ["N", 0.0, 0.0, 0.18], ["N", 0.1667, 0.3333, 0.18], ["N", 0.3333, 0.6667, 0.18], ["N", 0.3333, 0.1667, 0.18], ["N", 0.5, 0.5, 0.18], ["N", 0.6667, 0.8333, 0.18], ["N", 0.5, 0.0, 0.18], ["N", 0.6667, 0.3333, 0.18], ["N", 0.8333, 0.6667, 0.18], ["N", 0.8333, 0.1667, 0.18], ["Ga", 0.0, 0.5, 0.2218], ["Ga", 0.1667, 0.8333, 0.2218], ["Ga", 0.0, 0.0, 0.2218], ["Ga", 0.1667, 0.3333, 0.2218], ["Ga", 0.3333, 0.6667, 0.2218], ["Ga", 0.3333, 0.1667, 0.2218], ["Ga", 0.5, 0.5, 0.2218], ["Ga", 0.6667, 0.8333, 0.2218], ["Ga", 0.5, 0.0, 0.2218], ["Ga", 0.6667, 0.3333, 0.2218], ["Ga", 0.8333, 0.6667, 0.2218], ["Ga", 0.8333, 0.1667, 0.2218], ["N", 0.1667, 0.6667, 0.2355], ["N", 0.3333, 1.0, 0.2355], ["N", 0.1667, 0.1667, 0.2355], ["N", 0.3333, 0.5, 0.2355], ["N", 0.5, 0.8333, 0.2355], ["N", 0.5, 0.3333, 0.2355], ["N", 0.6667, 0.6667, 0.2355], ["N", 0.8333, 1.0, 0.2355], ["N", 0.6667, 0.1667, 0.2355], ["N", 0.8333, 0.5, 0.2355], ["N", 0.0, 0.8333, 0.2355], ["N", 1.0, 0.3333, 0.2355], ["H", 0.3333, 1.0, 0.2573], ["H", 0.1667, 0.1667, 0.2573], ["H", 0.3333, 0.5, 0.2573], ["H", 0.5, 0.8333, 0.2573], ["H", 0.6667, 0.6667, 0.2573], ["H", 0.6667, 0.1667, 0.2573], ["H", 0.8333, 0.5, 0.2573], ["H", 0.0, 0.8333, 0.2573], ["H", 1.0, 0.3333, 0.2573], ["O", 0.7853, 0.0844, 0.689], ["O", 0.7382, 0.9881, 0.9016], ["O", 0.5006, 0.3347, 0.8622], ["Nb", 0.4425, 0.3015, 0.6673], ["O", 0.3116, 0.3296, 0.9156], ["O", 0.8048, 0.6342, 0.6363], ["O", 0.6517, 0.6226, 0.804], ["O", 0.1893, 0.0275, 0.914], ["O", 0.3857, 0.1598, 0.6917], ["O", 0.7886, 0.4974, 0.8358], ["O", 0.0177, 0.1804, 0.9173], ["Nb", 0.6588, 0.0151, 0.7685], ["O", 0.4942, 0.9474, 0.7446], ["O", 0.0246, 0.4088, 0.738], ["Pr", 0.2488, 0.2597, 0.7823], ["O", 0.6291, 0.8472, 0.845], ["Nb", 0.4045, 0.0706, 0.8015], ["Nb", 0.8288, 0.4978, 0.9391], ["O", 0.3337, 0.1793, 0.6374], ["O", 0.6399, 0.3874, 0.6641], ["O", 0.1747, 0.8389, 0.6376], ["O", 0.357, 0.6528, 0.6404], ["Nb", 0.5803, 0.4438, 0.825], ["O", 0.3406, 0.6524, 0.9611], ["Pr", 0.817, 0.822, 0.708], ["Nb", 0.9859, 0.1502, 0.6611], ["O", 0.9398, 0.3303, 0.8346], ["O", 0.4764, 0.1529, 0.9126], ["O", 0.0862, 0.5985, 0.8659], ["Nb", 0.836, 0.9984, 0.9354], ["O", 0.1939, 0.8616, 0.9616], ["O", 0.5932, 0.6874, 0.6855], ["Nb", 0.369, 0.8133, 0.7184], ["O", 0.5439, 0.2894, 0.8041], ["O", 0.0968, 0.8638, 0.8631], ["Pr", 0.788, 0.0905, 0.8497], ["O", 0.7898, 0.0123, 0.798], ["O", 0.3959, 0.4124, 0.818], ["Nb", 0.2827, 0.6837, 0.7958], ["O", 0.6773, 0.21, 0.8672], ["Nb", 0.9159, 0.974, 0.7722], ["O", 0.5579, 0.5855, 0.8544], ["Pr", 0.7008, 0.7576, 0.8881], ["O", 0.9846, 0.6695, 0.9141], ["O", 0.8312, 0.3788, 0.6949], ["O", 0.7399, 0.9141, 0.748], ["Nb", 0.8385, 0.5324, 0.6637], ["O", 0.9116, 0.6784, 0.6892], ["O", 0.6594, 0.8622, 0.6382], ["O", 0.297, 0.0815, 0.8303], ["O", 0.4848, 0.5021, 0.9615], ["O", 0.931, 0.844, 0.7506], ["Nb", 0.1791, 0.1624, 0.9342], ["O", 0.4801, 0.0097, 0.9612], ["O", 0.8645, 0.8595, 0.9222], ["Nb", 0.2181, 0.4898, 0.7398], ["O", 0.0029, 0.0118, 0.6371], ["O", 0.4817, 0.4919, 0.6388], ["O", 0.5393, 0.0471, 0.6371], ["O", 0.3105, 0.8623, 0.8023], ["Nb", 0.5977, 0.2871, 0.8886], ["Nb", 0.4256, 0.5804, 0.6687], ["Nb", 0.3357, 0.9894, 0.9384], ["O", 0.2977, 0.8506, 0.9078], ["O", 0.3144, 0.1487, 0.961], ["O", 0.3433, 0.6279, 0.8305], ["O", 0.3311, 0.1033, 0.7706], ["O", 0.7637, 0.1755, 0.7466], ["O", 0.9516, 0.4939, 0.6396], ["O", 0.6982, 0.3533, 0.9612], ["Nb", 0.3588, 0.5235, 0.9387], ["O", 0.4994, 0.8862, 0.6867], ["Nb", 0.1241, 0.7546, 0.8894], ["O", 0.1264, 0.292, 0.6386], ["Nb", 0.884, 0.2713, 0.7129], ["O", 0.8299, 0.1439, 0.6379], ["O", 0.9909, 0.4823, 0.9605], ["Nb", 0.5431, 0.6975, 0.8211], ["O", 0.0217, 0.0449, 0.9617], ["O", 0.9051, 0.9489, 0.8566], ["O", 0.7047, 0.4676, 0.9071], ["O", 0.2746, 0.6928, 0.753], ["Nb", 0.0099, 0.3472, 0.9333], ["Nb", 0.9603, 0.5011, 0.8352], ["O", 0.3201, 0.6148, 0.7054], ["O", 0.0796, 0.5991, 0.8052], ["Nb", 0.6397, 0.991, 0.6593], ["O", 0.1803, 0.348, 0.961], ["O", 0.2321, 0.4866, 0.7806], ["O", 0.2867, 0.3731, 0.7388], ["O", 0.8793, 0.3658, 0.9129], ["O", 0.999, 0.0254, 0.6891], ["O", 0.0512, 0.0191, 0.8048], ["O", 0.3584, 0.397, 0.6847], ["O", 0.8399, 0.6381, 0.9621], ["O", 0.2379, 0.8504, 0.7086], ["O", 0.1488, 0.2015, 0.8547], ["Pr", 0.3198, 0.4303, 0.8693], ["Pr", 0.1698, 0.959, 0.6723], ["O", 0.5851, 0.0696, 0.8], ["O", 0.4627, 0.6137, 0.9063], ["O", 0.6967, 0.8883, 0.962], ["O", 0.8709, 0.1839, 0.9596], ["O", 0.4949, 0.773, 0.7887], ["Nb", 0.0874, 0.021, 0.8446], ["O", 0.0386, 0.2909, 0.6912], ["O", 0.0294, 0.1399, 0.7564], ["O", 0.1756, 0.47, 0.9137]]}, "structure_after_r2scan": {"lattice_angstrom": [[9.567, 5.524, 0.0], [-9.567, 5.524, 0.0], [0.0, 0.0, 46.836]], "sites_fractional": [["Ga", 1.0, 0.5025, 0.601], ["Ga", 0.1666, 0.8326, 0.6003], ["Ga", 0.0011, 0.0002, 0.5984], ["Ga", 0.1639, 0.3296, 0.6006], ["Ga", 0.3338, 0.6645, 0.6017], ["Ga", 0.3299, 0.166, 0.5975], ["Ga", 0.4982, 0.5025, 0.5993], ["Ga", 0.6664, 0.8364, 0.5983], ["Ga", 0.4989, 0.0025, 0.5985], ["Ga", 0.6668, 0.3363, 0.5965], ["Ga", 0.8324, 0.6691, 0.5983], ["Ga", 0.8355, 0.1667, 0.5987], ["N", 0.1681, 0.6648, 0.5867], ["N", 0.3341, 0.0018, 0.5851], ["N", 0.1663, 0.1678, 0.5844], ["N", 0.3294, 0.497, 0.586], ["N", 0.4973, 0.834, 0.586], ["N", 0.5004, 0.3352, 0.5856], ["N", 0.6643, 0.6687, 0.5856], ["N", 0.8334, 0.0003, 0.5847], ["N", 0.6692, 0.1704, 0.5857], ["N", 0.8333, 0.5008, 0.5853], ["N", 0.9999, 0.833, 0.5851], ["N", 0.9998, 0.336, 0.5865], ["Ga", 0.1673, 0.6664, 0.5447], ["Ga", 0.333, 0.9997, 0.5437], ["Ga", 0.1662, 0.1673, 0.5434], ["Ga", 0.332, 0.4995, 0.5443], ["Ga", 0.4988, 0.8326, 0.5441], ["Ga", 0.4999, 0.3338, 0.5434], ["Ga", 0.6664, 0.6671, 0.5437], ["Ga", 0.8336, 0.9999, 0.5434], ["Ga", 0.6673, 0.1669, 0.5434], ["Ga", 0.8343, 0.5005, 0.5435], ["Ga", 0.0006, 0.8337, 0.5438], ["Ga", 0.0006, 0.3344, 0.5444], ["N", 0.0, 0.5, 0.5299], ["N", 0.1667, 0.8333, 0.5299], ["N", 0.0, 0.0, 0.5299], ["N", 0.1667, 0.3333, 0.5299], ["N", 0.3333, 0.6667, 0.5299], ["N", 0.3333, 0.1667, 0.5299], ["N", 0.5, 0.5, 0.5299], ["N", 0.6667, 0.8333, 0.5299], ["N", 0.5, 0.0, 0.5299], ["N", 0.6667, 0.3333, 0.5299], ["N", 0.8333, 0.6667, 0.5299], ["N", 0.8333, 0.1667, 0.5299], ["Ga", 0.0, 0.5, 0.4882], ["Ga", 0.1667, 0.8333, 0.4882], ["Ga", 0.0, 0.0, 0.4882], ["Ga", 0.1667, 0.3333, 0.4882], ["Ga", 0.3333, 0.6667, 0.4882], ["Ga", 0.3333, 0.1667, 0.4882], ["Ga", 0.5, 0.5, 0.4882], ["Ga", 0.6667, 0.8333, 0.4882], ["Ga", 0.5, 0.0, 0.4882], ["Ga", 0.6667, 0.3333, 0.4882], ["Ga", 0.8333, 0.6667, 0.4882], ["Ga", 0.8333, 0.1667, 0.4882], ["N", 0.1667, 0.6667, 0.4745], ["N", 0.3333, 1.0, 0.4745], ["N", 0.1667, 0.1667, 0.4745], ["N", 0.3333, 0.5, 0.4745], ["N", 0.5, 0.8333, 0.4745], ["N", 0.5, 0.3333, 0.4745], ["N", 0.6667, 0.6667, 0.4745], ["N", 0.8333, 1.0, 0.4745], ["N", 0.6667, 0.1667, 0.4745], ["N", 0.8333, 0.5, 0.4745], ["N", 0.0, 0.8333, 0.4745], ["N", 1.0, 0.3333, 0.4745], ["Ga", 0.1667, 0.6667, 0.4327], ["Ga", 0.3333, 1.0, 0.4327], ["Ga", 0.1667, 0.1667, 0.4327], ["Ga", 0.3333, 0.5, 0.4327], ["Ga", 0.5, 0.8333, 0.4327], ["Ga", 0.5, 0.3333, 0.4327], ["Ga", 0.6667, 0.6667, 0.4327], ["Ga", 0.8333, 1.0, 0.4327], ["Ga", 0.6667, 0.1667, 0.4327], ["Ga", 0.8333, 0.5, 0.4327], ["Ga", 0.0, 0.8333, 0.4327], ["Ga", 1.0, 0.3333, 0.4327], ["N", 0.0, 0.5, 0.419], ["N", 0.1667, 0.8333, 0.419], ["N", 0.0, 0.0, 0.419], ["N", 0.1667, 0.3333, 0.419], ["N", 0.3333, 0.6667, 0.419], ["N", 0.3333, 0.1667, 0.419], ["N", 0.5, 0.5, 0.419], ["N", 0.6667, 0.8333, 0.419], ["N", 0.5, 0.0, 0.419], ["N", 0.6667, 0.3333, 0.419], ["N", 0.8333, 0.6667, 0.419], ["N", 0.8333, 0.1667, 0.419], ["Ga", 0.0, 0.5, 0.3773], ["Ga", 0.1667, 0.8333, 0.3773], ["Ga", 0.0, 0.0, 0.3773], ["Ga", 0.1667, 0.3333, 0.3773], ["Ga", 0.3333, 0.6667, 0.3773], ["Ga", 0.3333, 0.1667, 0.3773], ["Ga", 0.5, 0.5, 0.3773], ["Ga", 0.6667, 0.8333, 0.3773], ["Ga", 0.5, 0.0, 0.3773], ["Ga", 0.6667, 0.3333, 0.3773], ["Ga", 0.8333, 0.6667, 0.3773], ["Ga", 0.8333, 0.1667, 0.3773], ["N", 0.1667, 0.6667, 0.3636], ["N", 0.3333, 1.0, 0.3636], ["N", 0.1667, 0.1667, 0.3636], ["N", 0.3333, 0.5, 0.3636], ["N", 0.5, 0.8333, 0.3636], ["N", 0.5, 0.3333, 0.3636], ["N", 0.6667, 0.6667, 0.3636], ["N", 0.8333, 1.0, 0.3636], ["N", 0.6667, 0.1667, 0.3636], ["N", 0.8333, 0.5, 0.3636], ["N", 0.0, 0.8333, 0.3636], ["N", 1.0, 0.3333, 0.3636], ["H", 0.3333, 1.0, 0.3418], ["H", 0.1667, 0.1667, 0.3418], ["H", 0.3333, 0.5, 0.3418], ["H", 0.5, 0.8333, 0.3418], ["H", 0.6667, 0.6667, 0.3418], ["H", 0.6667, 0.1667, 0.3418], ["H", 0.8333, 0.5, 0.3418], ["H", 0.0, 0.8333, 0.3418], ["H", 1.0, 0.3333, 0.3418], ["Ga", 0.0, 0.499, 0.0002], ["Ga", 0.1667, 0.8348, 0.0005], ["Ga", 0.0021, 0.0045, 0.0], ["Ga", 0.1687, 0.3352, 0.0006], ["Ga", 0.3339, 0.6663, 0.9999], ["Ga", 0.3327, 0.1657, 0.0006], ["Ga", 0.5002, 0.5006, 0.0004], ["Ga", 0.6694, 0.8389, 0.9996], ["Ga", 0.499, 0.9998, 0.9997], ["Ga", 0.6685, 0.3328, 0.0003], ["Ga", 0.8336, 0.6657, 0.0002], ["Ga", 0.8372, 0.168, 0.9985], ["N", 0.1666, 0.6671, 0.013], ["N", 0.3339, 0.0007, 0.0144], ["N", 0.1692, 0.1692, 0.0142], ["N", 0.3344, 0.501, 0.0145], ["N", 0.4999, 0.8339, 0.0131], ["N", 0.5013, 0.3331, 0.0131], ["N", 0.6678, 0.6695, 0.0128], ["N", 0.8361, 0.0033, 0.0141], ["N", 0.6684, 0.1652, 0.0127], ["N", 0.8347, 0.4997, 0.0144], ["N", 0.9994, 0.8349, 0.013], ["N", 0.0014, 0.3342, 0.0138], ["Ga", 0.1667, 0.6665, 0.0551], ["Ga", 0.3337, 0.0002, 0.0556], ["Ga", 0.1669, 0.1671, 0.0555], ["Ga", 0.3332, 0.5, 0.0556], ["Ga", 0.5, 0.8334, 0.055], ["Ga", 0.5001, 0.3332, 0.0551], ["Ga", 0.6669, 0.6674, 0.0549], ["Ga", 0.8339, 0.0009, 0.0553], ["Ga", 0.6673, 0.1662, 0.0548], ["Ga", 0.8337, 0.5, 0.0556], ["Ga", 0.9998, 0.8338, 0.055], ["Ga", 0.9999, 0.3331, 0.0552], ["N", 0.0, 0.5, 0.0691], ["N", 0.1667, 0.8333, 0.0691], ["N", 0.0, 0.0, 0.0691], ["N", 0.1667, 0.3333, 0.0691], ["N", 0.3333, 0.6667, 0.0691], ["N", 0.3333, 0.1667, 0.0691], ["N", 0.5, 0.5, 0.0691], ["N", 0.6667, 0.8333, 0.0691], ["N", 0.5, 0.0, 0.0691], ["N", 0.6667, 0.3333, 0.0691], ["N", 0.8333, 0.6667, 0.0691], ["N", 0.8333, 0.1667, 0.0691], ["Ga", 0.0, 0.5, 0.1109], ["Ga", 0.1667, 0.8333, 0.1109], ["Ga", 0.0, 0.0, 0.1109], ["Ga", 0.1667, 0.3333, 0.1109], ["Ga", 0.3333, 0.6667, 0.1109], ["Ga", 0.3333, 0.1667, 0.1109], ["Ga", 0.5, 0.5, 0.1109], ["Ga", 0.6667, 0.8333, 0.1109], ["Ga", 0.5, 0.0, 0.1109], ["Ga", 0.6667, 0.3333, 0.1109], ["Ga", 0.8333, 0.6667, 0.1109], ["Ga", 0.8333, 0.1667, 0.1109], ["N", 0.1667, 0.6667, 0.1246], ["N", 0.3333, 1.0, 0.1246], ["N", 0.1667, 0.1667, 0.1246], ["N", 0.3333, 0.5, 0.1246], ["N", 0.5, 0.8333, 0.1246], ["N", 0.5, 0.3333, 0.1246], ["N", 0.6667, 0.6667, 0.1246], ["N", 0.8333, 1.0, 0.1246], ["N", 0.6667, 0.1667, 0.1246], ["N", 0.8333, 0.5, 0.1246], ["N", 0.0, 0.8333, 0.1246], ["N", 1.0, 0.3333, 0.1246], ["Ga", 0.1667, 0.6667, 0.1664], ["Ga", 0.3333, 1.0, 0.1664], ["Ga", 0.1667, 0.1667, 0.1664], ["Ga", 0.3333, 0.5, 0.1664], ["Ga", 0.5, 0.8333, 0.1664], ["Ga", 0.5, 0.3333, 0.1664], ["Ga", 0.6667, 0.6667, 0.1664], ["Ga", 0.8333, 1.0, 0.1664], ["Ga", 0.6667, 0.1667, 0.1664], ["Ga", 0.8333, 0.5, 0.1664], ["Ga", 0.0, 0.8333, 0.1664], ["Ga", 1.0, 0.3333, 0.1664], ["N", 0.0, 0.5, 0.18], ["N", 0.1667, 0.8333, 0.18], ["N", 0.0, 0.0, 0.18], ["N", 0.1667, 0.3333, 0.18], ["N", 0.3333, 0.6667, 0.18], ["N", 0.3333, 0.1667, 0.18], ["N", 0.5, 0.5, 0.18], ["N", 0.6667, 0.8333, 0.18], ["N", 0.5, 0.0, 0.18], ["N", 0.6667, 0.3333, 0.18], ["N", 0.8333, 0.6667, 0.18], ["N", 0.8333, 0.1667, 0.18], ["Ga", 0.0, 0.5, 0.2218], ["Ga", 0.1667, 0.8333, 0.2218], ["Ga", 0.0, 0.0, 0.2218], ["Ga", 0.1667, 0.3333, 0.2218], ["Ga", 0.3333, 0.6667, 0.2218], ["Ga", 0.3333, 0.1667, 0.2218], ["Ga", 0.5, 0.5, 0.2218], ["Ga", 0.6667, 0.8333, 0.2218], ["Ga", 0.5, 0.0, 0.2218], ["Ga", 0.6667, 0.3333, 0.2218], ["Ga", 0.8333, 0.6667, 0.2218], ["Ga", 0.8333, 0.1667, 0.2218], ["N", 0.1667, 0.6667, 0.2355], ["N", 0.3333, 1.0, 0.2355], ["N", 0.1667, 0.1667, 0.2355], ["N", 0.3333, 0.5, 0.2355], ["N", 0.5, 0.8333, 0.2355], ["N", 0.5, 0.3333, 0.2355], ["N", 0.6667, 0.6667, 0.2355], ["N", 0.8333, 1.0, 0.2355], ["N", 0.6667, 0.1667, 0.2355], ["N", 0.8333, 0.5, 0.2355], ["N", 0.0, 0.8333, 0.2355], ["N", 1.0, 0.3333, 0.2355], ["H", 0.3333, 1.0, 0.2573], ["H", 0.1667, 0.1667, 0.2573], ["H", 0.3333, 0.5, 0.2573], ["H", 0.5, 0.8333, 0.2573], ["H", 0.6667, 0.6667, 0.2573], ["H", 0.6667, 0.1667, 0.2573], ["H", 0.8333, 0.5, 0.2573], ["H", 0.0, 0.8333, 0.2573], ["H", 1.0, 0.3333, 0.2573], ["O", 0.7851, 0.077, 0.689], ["O", 0.7264, 0.9796, 0.9002], ["O", 0.4839, 0.3164, 0.8611], ["Nb", 0.4601, 0.304, 0.6636], ["O", 0.3096, 0.3254, 0.9161], ["O", 0.8209, 0.649, 0.6367], ["O", 0.6396, 0.6015, 0.8025], ["O", 0.1796, 0.0213, 0.9141], ["O", 0.4151, 0.1642, 0.6881], ["O", 0.7688, 0.4675, 0.8333], ["O", 0.0109, 0.1745, 0.917], ["Nb", 0.6486, 0.0102, 0.7663], ["O", 0.4787, 0.9272, 0.744], ["O", 0.0073, 0.4019, 0.7373], ["Pr", 0.254, 0.2602, 0.7821], ["O", 0.6071, 0.82, 0.8426], ["Nb", 0.3762, 0.0408, 0.7991], ["Nb", 0.8194, 0.4886, 0.9391], ["O", 0.3287, 0.1773, 0.637], ["O", 0.6516, 0.3739, 0.6509], ["O", 0.1778, 0.8406, 0.6378], ["O", 0.3649, 0.6503, 0.6402], ["Nb", 0.5728, 0.4283, 0.8246], ["O", 0.3344, 0.6452, 0.9609], ["Pr", 0.8221, 0.8205, 0.7092], ["Nb", 0.988, 0.1489, 0.6614], ["O", 0.9279, 0.3065, 0.8351], ["O", 0.4642, 0.1419, 0.9126], ["O", 0.0671, 0.5827, 0.8644], ["Nb", 0.8273, 0.992, 0.9342], ["O", 0.1816, 0.8528, 0.9614], ["O", 0.5994, 0.6877, 0.6855], ["Nb", 0.3573, 0.7964, 0.7168], ["O", 0.4998, 0.2713, 0.8021], ["O", 0.0699, 0.8479, 0.8638], ["Pr", 0.7562, 0.0672, 0.8478], ["O", 0.7782, 0.0133, 0.7968], ["O", 0.3897, 0.4262, 0.8178], ["Nb", 0.2628, 0.6553, 0.7942], ["O", 0.6656, 0.1998, 0.8674], ["Nb", 0.9163, 0.986, 0.773], ["O", 0.5597, 0.5691, 0.8542], ["Pr", 0.6924, 0.7542, 0.886], ["O", 0.9751, 0.6583, 0.9139], ["O", 0.817, 0.3668, 0.692], ["O", 0.7365, 0.9175, 0.7471], ["Nb", 0.843, 0.5311, 0.6619], ["O", 0.887, 0.6555, 0.6914], ["O", 0.6638, 0.8593, 0.638], ["O", 0.2744, 0.0459, 0.8295], ["O", 0.4802, 0.4976, 0.9615], ["O", 0.9297, 0.8508, 0.753], ["Nb", 0.1726, 0.1571, 0.9345], ["O", 0.4679, 0.9982, 0.9607], ["O", 0.8569, 0.8546, 0.9211], ["Nb", 0.2026, 0.4681, 0.7366], ["O", 0.0096, 0.0146, 0.6371], ["O", 0.4854, 0.4881, 0.6382], ["O", 0.5383, 0.0384, 0.6374], ["O", 0.2911, 0.8363, 0.7983], ["Nb", 0.5836, 0.2755, 0.8884], ["Nb", 0.4315, 0.5788, 0.6693], ["Nb", 0.3234, 0.9781, 0.938], ["O", 0.2822, 0.8405, 0.907], ["O", 0.3065, 0.1416, 0.961], ["O", 0.3201, 0.6124, 0.8299], ["O", 0.3002, 0.0765, 0.769], ["O", 0.7454, 0.1725, 0.7448], ["O", 0.9708, 0.5064, 0.64], ["O", 0.6901, 0.3436, 0.9611], ["Nb", 0.355, 0.5182, 0.9384], ["O", 0.4976, 0.8711, 0.6865], ["Nb", 0.1095, 0.7407, 0.8883], ["O", 0.1288, 0.2938, 0.6394], ["Nb", 0.873, 0.2662, 0.7121], ["O", 0.8324, 0.1411, 0.6382], ["O", 0.9845, 0.477, 0.9603], ["Nb", 0.52, 0.6644, 0.8191], ["O", 0.0139, 0.0388, 0.9613], ["O", 0.8935, 0.9505, 0.8553], ["O", 0.6936, 0.455, 0.9068], ["O", 0.2606, 0.6684, 0.7497], ["Nb", 0.0046, 0.3418, 0.9331], ["Nb", 0.9451, 0.4759, 0.8343], ["O", 0.3124, 0.5972, 0.7029], ["O", 0.0598, 0.5695, 0.8037], ["Nb", 0.6379, 0.9815, 0.6598], ["O", 0.1758, 0.3431, 0.9608], ["O", 0.2133, 0.4649, 0.7781], ["O", 0.2859, 0.3647, 0.7372], ["O", 0.8734, 0.3597, 0.9129], ["O", 0.0041, 0.0222, 0.6891], ["O", 0.0493, 0.0382, 0.8054], ["O", 0.386, 0.3982, 0.685], ["O", 0.83, 0.6295, 0.9617], ["O", 0.2335, 0.8416, 0.7055], ["O", 0.159, 0.1909, 0.8586], ["Pr", 0.3207, 0.425, 0.8703], ["Pr", 0.1868, 0.9768, 0.6715], ["O", 0.565, 0.0562, 0.7982], ["O", 0.4611, 0.6102, 0.9059], ["O", 0.6923, 0.885, 0.9617], ["O", 0.8665, 0.18, 0.9593], ["O", 0.4743, 0.7368, 0.7868], ["Nb", 0.0786, 0.0155, 0.8455], ["O", 0.0367, 0.2868, 0.6926], ["O", 0.0268, 0.1497, 0.7561], ["O", 0.1717, 0.4638, 0.9132]]}, "definitions": "The barrier for holes is the channel's valence edge less the insulator's, and that for electrons is the insulator's conduction edge less the channel's. By our own rule, the glass's valence edge passes over one filled level for every 20 anions, which in oxides usually puts it 0.2 to 0.7 eV under the highest, and with nitrogen can put it further. Its conduction edge passes over up to as many empty levels that are spread over fewer than ten atoms.", "run_times": ["r²SCAN and HSE06 on the channel's crystal in our DFT code (4 atoms): 11 s on 16 vCPUs (Intel Xeon).", "melt, quench and vibrations of the glass with PET-MAD, 6 runs (99 atoms): 1,086 to 1,488 s each on 4 vCPUs (Intel Xeon).", "r²SCAN relaxation of the glass in our DFT code, 6 runs (99 atoms): 230 to 837 s each on 16 vCPUs (AMD EPYC).", "levels of the glass in our DFT code, once with HSE06 and twice with dielectric-dependent PBE0, 6 runs (99 atoms): 269 to 828 s each on 16 vCPUs (AMD EPYC, Intel Xeon).", "melt and quench of the insulator on the channel with PET-MAD, 10 runs (276 atoms): 1,212 to 19,611 s each on 16 vCPUs (AMD EPYC).", "r²SCAN relaxation of the stack in our DFT code, 10 runs (366 atoms): 498 to 903 s each on 16 vCPUs (AMD EPYC, Intel Xeon)."]}